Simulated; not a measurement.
{"formula": "CrSnVO6", "space_group": "P4_2nm", "property": "altermagnetism and spin splitting", "method": {"name": "r²SCAN+U (U = 1 eV on Cr and 1 eV on V)", "program": "dft", "known_error": "Its classing of a given order agreed with a second analysis for all 137 antiferromagnets in our tests, so it is as sure as the calculated order and structure."}, "notes": ["The values leave out spin–orbit coupling.", "The remaining notes are on the crystal's structure and ground state.", "In our tests on oxides, the gap in r²SCAN with a U missed measured ones by 0.5 eV on average, and was about as often too wide as too narrow.", "r²SCAN+U can choose the wrong magnetic order, or give one to a crystal that really has none."], "values": {"is_altermagnet": false, "largest_spin_moment_within_a_sphere_μB": 2.36, "best_other_order_less_best_altermagnet_meV_per_magnetic_atom": -7.3}, "structure": {"cell": {"a": 4.593, "c": 8.989}, "sites": [["Cr", "2a", 0, 0, 0], ["Sn", "2a", 0, 0, 0.3316], ["V", "2a", 0, 0, 0.6664], ["O", "4c", 0.1848, 0.1848, 0.8247], ["O", "4c", 0.1958, 0.1958, 0.512], ["O", "4c", 0.2062, 0.2062, 0.1607]], "relaxed_in": "r²SCAN+U (U = 1 eV on Cr and 1 eV on V)", "starting_structure": "a calculated one from the Alexandria database"}, "ground_state": {"method": "r²SCAN+U", "program": "dft", "energy_above_hull_meV_per_atom": 92, "magnetic_order": "antiferromagnetic"}, "notes_on_the_results": {"notes": ["In the calculated order, spins are opposed in all of the Cr–Cr pairs at 4.59 Å and in half at 5.55 Å. The real crystal's pattern can be another.", "It isn't an altermagnet, since a translation takes one spin's atoms to the other's, which makes the two spins' bands the same at every k-point. Of the orders that were searched, the best altermagnet lies 7.3 meV per Cr higher. That compares the best order of each sort on the structure and k-points of the search's rougher runs, and so leaves out what each gains by relaxing."]}}